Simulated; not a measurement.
{"material": "amorphous SiO₂/largely crystalline HfO₂ with an oxide layer of 75% Ga and 25% Nb", "family": "dipole layers between amorphous silica and largely crystalline hafnia", "design": {"dopant": "Nb", "codopant": "Ga", "share": 75}, "added_cations_1e14_per_cm2": {"Ga": 5.44, "Nb": 1.81}, "method": "Learned potentials made this structure. NEP89 quenched the two films, and PET-MAD relaxed them, and then, with every mass set to 25 u, melted the middle of the stack at 5000 K, held it at 3200 K for 4.5 ps, cooled it to 1400 K in 9 ps and then to 100 K, and relaxed it. r²SCAN at 500 eV (PAW, Γ point, dipole correction) then relaxed it for up to 12 steps, towards 0.12 eV/Å. Atoms tagged 0 stayed where the potentials put them, and those tagged 2 moved as one body. The undoped stacks' and crystalline oxides' values were calculated beforehand in the DFT code, with the same PAW files. A threshold shift is the vacuum step of a blank, which is the same stack with a layer of HfO₂, less this stack's.", "check_against_measurements": "This method missed its check: for six elements, differences between mean shifts were 0.32 V off, where 0.25 was allowed and predicting no change gives 0.44. That supports a large change's direction, and not its size. The other quantities are unchecked. No measured shift was compared for Ga. No measured shift was compared for Nb.", "limits": "There is no silicon channel, gate metal or fixed charge, and the layer was put at the interface by hand. The potentials have no explicit long-range electrostatics. PET-MAD's energies favour large dipoles more than r²SCAN's do, so it probably exaggerates differences between layers. The slab's free faces can set its gap. The melt's height is fixed by an assumed volume for each oxide, which the added thickness mostly repeats.", "note": "This is one small glass. Its step scatters from glass to glass by 0.6 to 1.2 V, depending on the layer, so only the mean of many is a prediction. A state's shares are as the DFT code divides it among the atoms, and another division would give other shares.", "zero_of_the_shifts": "The blank only adds HfO₂ to HfO₂, which should shift nothing, yet its vacuum step lies 0.26 ± 0.05 V from that of the stack with no layer, for an unknown cause. So the zero of these shifts is unsure by about that much, and those from the blank were mostly more negative than the measured ones.", "threshold_shift_of_all_cells_V": {"mean": 0.107, "standard_error": 0.062, "cells": 126, "mean_from_the_stack_with_no_layer": 0.369}, "r2SCAN": {"vacuum_step_hafnia_less_silica_eV": -1.792, "slab_gap_eV": 3.356, "highest_filled_state_shares": {"O": 0.95, "Si": 0.0, "Hf": 0.04, "Ga": 0.01, "Nb": 0.0}, "lowest_empty_state_shares": {"O": 0.34, "Si": 0.0, "Hf": 0.07, "Ga": 0.02, "Nb": 0.57}, "threshold_shift_V": 0.647, "largest_force_left_eV_per_angstrom": 0.096, "dopants": {"Ga": {"effective_coordination_number": 4.28, "oxygen_bond_angstrom": 1.891, "share_of_its_oxygens_on_Si": 0.36, "share_of_its_oxygens_on_Hf": 0.55}, "Nb": {"effective_coordination_number": 4.07, "oxygen_bond_angstrom": 1.862, "share_of_its_oxygens_on_Si": 0.25, "share_of_its_oxygens_on_Hf": 0.5}}, "Si_O_Si_bridges": 41, "oxygens_on_one_Si": 14, "O_O_bonds": 0}, "structure_from_the_learned_potentials": {"cell_angstrom": [10.5, 10.5, 29.0], "elements": "O O O O O O O O O Si O O Si Si O Si Si Si O O O O O O O Si O O O O O Si O O O O O O O O O O Si Si Si O Si O O O Si O O O Si Si O O Si Si Si O Si O Si Si O O Si O Si Si O Hf O O Hf Hf Hf O O Hf Hf O O O O Hf O O O O Hf Hf Hf Hf Hf O O O O Hf Hf O O O Hf O Hf O O O Hf Hf O O Hf O O Hf O Hf O O O Hf Hf O O O O O O Hf O O O O O O O O O O Ga O O Ga O Ga O O O O Ga Nb O O Ga O Nb Ga O O O O", "tags": "0110111011010100010100100010011100100001110011011111110100010000010011112111221212211112112211111122211222221222112122222212122111112212221211111111111111111111111111", "positions_angstrom": [[2.528, 2.356, 7.869], [3.566, 3.28, 15.643], [9.792, 0.502, 10.667], [9.384, 2.866, 5.596], [9.584, 2.967, 11.31], [7.577, 4.364, 11.821], [7.535, 6.831, 11.474], [5.701, 1.542, 8.254], [4.904, 1.648, 10.76], [2.433, 8.448, 9.713], [9.777, 0.232, 5.866], [2.598, 7.758, 11.166], [1.121, 2.605, 8.643], [7.037, 6.459, 15.727], [4.651, 5.591, 5.326], [5.046, 5.304, 8.48], [5.757, 1.38, 6.641], [10.035, 9.654, 9.824], [10.267, 6.33, 7.682], [7.692, 1.871, 12.843], [6.161, 8.542, 7.984], [0.676, 4.146, 8.486], [7.74, 9.268, 12.698], [8.3, 8.687, 6.314], [2.06, 7.514, 8.467], [2.782, 2.344, 6.25], [4.095, 8.452, 13.746], [6.246, 7.569, 5.541], [6.214, 5.723, 7.449], [9.094, 8.563, 10.541], [1.157, 9.469, 9.819], [8.564, 5.597, 11.411], [2.756, 3.814, 5.562], [6.211, 10.37, 6.167], [7.298, 2.33, 10.195], [10.495, 1.789, 7.801], [9.468, 9.701, 8.32], [2.093, 6.323, 6.157], [4.251, 1.66, 6.028], [3.911, 9.071, 9.354], [1.282, 2.153, 10.19], [6.289, 8.812, 10.52], [6.706, 8.83, 6.487], [8.045, 3.649, 6.182], [4.147, 6.996, 14.552], [3.889, 2.651, 12.843], [3.29, 5.213, 6.145], [7.989, 6.347, 14.436], [1.067, 9.011, 13.302], [4.94, 6.646, 9.414], [4.352, 1.187, 12.197], [5.391, 3.967, 9.36], [6.628, 9.979, 15.334], [9.71, 5.826, 12.571], [1.117, 7.121, 7.196], [7.981, 2.814, 11.588], [1.428, 1.684, 5.601], [7.371, 4.934, 5.354], [9.78, 4.975, 8.448], [0.129, 1.739, 11.267], [6.162, 5.963, 5.843], [6.855, 2.518, 6.206], [9.676, 9.382, 6.749], [8.59, 4.231, 7.622], [10.389, 1.69, 6.17], [5.329, 8.248, 9.333], [3.717, 4.89, 7.675], [0.492, 8.458, 6.504], [7.666, 8.432, 11.336], [9.222, 5.388, 9.924], [5.793, 2.403, 9.619], [9.436, 5.662, 14.18], [3.497, 9.142, 23.674], [1.766, 6.958, 19.508], [0.146, 5.536, 19.999], [5.331, 8.968, 18.04], [1.748, 2.741, 23.244], [1.749, 7.99, 23.241], [6.807, 4.519, 18.325], [7.0, 6.701, 23.61], [2.312, 3.168, 18.401], [3.498, 5.326, 22.143], [5.249, 7.99, 23.242], [3.506, 10.222, 16.005], [9.248, 0.54, 14.579], [0.033, 0.264, 20.038], [9.067, 10.258, 17.898], [0.002, 0.077, 22.143], [0.244, 8.855, 16.076], [9.247, 4.055, 14.446], [10.496, 3.892, 23.667], [5.247, 9.457, 21.854], [0.202, 4.238, 18.036], [5.57, 1.508, 19.245], [5.47, 7.357, 19.529], [10.484, 2.6, 14.46], [2.62, 1.772, 16.627], [6.99, 5.692, 19.991], [10.499, 6.702, 23.61], [3.5, 1.452, 23.616], [1.749, 4.206, 21.852], [7.207, 9.462, 17.315], [3.46, 9.664, 18.173], [8.751, 9.461, 21.85], [1.751, 1.479, 21.662], [8.752, 6.732, 21.656], [8.748, 2.739, 23.236], [10.499, 9.144, 23.668], [8.653, 1.205, 19.396], [6.996, 3.89, 23.663], [5.245, 1.478, 21.656], [7.0, 1.451, 23.607], [8.844, 6.743, 19.55], [1.551, 1.563, 19.636], [5.248, 6.729, 21.658], [7.467, 2.835, 19.282], [5.247, 2.74, 23.237], [8.748, 4.209, 21.849], [8.754, 1.481, 21.654], [10.498, 5.326, 22.142], [1.751, 6.728, 21.658], [6.999, 0.074, 22.141], [4.132, 1.201, 17.815], [3.499, 3.893, 23.669], [1.51, 5.808, 17.741], [6.998, 5.326, 22.141], [3.499, 0.075, 22.147], [3.552, 8.104, 19.667], [7.376, 8.122, 19.252], [0.599, 3.028, 16.414], [3.142, 5.464, 20.043], [3.41, 0.376, 19.965], [1.751, 9.454, 21.85], [8.75, 7.992, 23.238], [7.017, 0.258, 20.129], [3.498, 6.701, 23.613], [10.499, 1.451, 23.613], [5.246, 4.207, 21.847], [5.05, 5.888, 18.251], [6.999, 9.142, 23.667], [5.108, 3.419, 18.791], [0.553, 1.492, 12.803], [6.81, 0.919, 17.806], [10.323, 2.647, 19.213], [7.417, 0.257, 13.667], [0.069, 6.202, 15.197], [5.364, 0.547, 13.344], [3.68, 4.526, 18.616], [8.893, 5.172, 18.161], [2.741, 8.953, 12.485], [6.834, 4.996, 16.409], [2.907, 6.909, 15.534], [1.474, 3.89, 13.823], [10.384, 8.01, 19.219], [0.224, 9.429, 18.01], [0.344, 10.042, 14.609], [1.9, 8.34, 17.817], [1.561, 0.421, 17.924], [1.272, 7.095, 16.252], [3.128, 0.174, 12.113], [3.267, 3.974, 13.945], [4.842, 9.949, 14.793], [5.571, 7.035, 15.276], [7.666, 7.578, 16.712], [4.05, 5.666, 13.589], [1.409, 0.976, 15.141]]}, "structure_after_r2SCAN": {"cell_angstrom": [10.5, 10.5, 29.0], "elements": "O O O O O O O O O Si O O Si Si O Si Si Si O O O O O O O Si O O O O O Si O O O O O O O O O O Si Si Si O Si O O O Si O O O Si Si O O Si Si Si O Si O Si Si O O Si O Si Si O Hf O O Hf Hf Hf O O Hf Hf O O O O Hf O O O O Hf Hf Hf Hf Hf O O O O Hf Hf O O O Hf O Hf O O O Hf Hf O O Hf O O Hf O Hf O O O Hf Hf O O O O O O Hf O O O O O O O O O O Ga O O Ga O Ga O O O O Ga Nb O O Ga O Nb Ga O O O O", "tags": "0110111011010100010100100010011100100001110011011111110100010000010011112111221212211112112211111122211222221222112122222212122111112212221211111111111111111111111111", "positions_angstrom": [[2.528, 2.356, 7.869], [3.326, 3.434, 15.461], [9.69, 0.563, 10.516], [9.384, 2.866, 5.596], [9.566, 2.953, 11.485], [7.57, 4.429, 11.806], [7.553, 6.883, 11.49], [5.701, 1.542, 8.254], [4.861, 1.651, 10.691], [2.43, 8.469, 9.683], [9.777, 0.232, 5.866], [2.582, 7.748, 11.112], [1.121, 2.605, 8.643], [6.954, 6.54, 15.534], [4.651, 5.591, 5.326], [5.046, 5.304, 8.48], [5.757, 1.38, 6.641], [10.027, 9.662, 9.808], [10.267, 6.33, 7.682], [7.593, 1.99, 12.915], [6.161, 8.542, 7.984], [0.676, 4.146, 8.486], [7.756, 9.376, 12.648], [8.3, 8.687, 6.314], [2.06, 7.514, 8.467], [2.782, 2.344, 6.25], [3.958, 8.513, 13.612], [6.246, 7.569, 5.541], [6.214, 5.723, 7.449], [9.112, 8.577, 10.56], [1.151, 9.498, 9.829], [8.574, 5.646, 11.397], [2.756, 3.814, 5.562], [6.211, 10.37, 6.167], [7.287, 2.348, 10.234], [10.495, 1.789, 7.801], [9.468, 9.701, 8.32], [2.093, 6.323, 6.157], [4.251, 1.66, 6.028], [3.909, 9.088, 9.33], [1.23, 2.171, 10.205], [6.278, 8.824, 10.514], [6.706, 8.83, 6.487], [8.045, 3.649, 6.182], [4.041, 7.041, 14.375], [3.781, 2.681, 12.724], [3.29, 5.213, 6.145], [8.073, 6.551, 14.377], [0.926, 8.956, 13.144], [4.934, 6.651, 9.412], [4.246, 1.214, 12.099], [5.404, 3.977, 9.359], [6.467, 9.996, 15.224], [9.744, 5.859, 12.534], [1.117, 7.121, 7.196], [7.93, 2.872, 11.627], [1.428, 1.684, 5.601], [7.371, 4.934, 5.354], [9.78, 4.975, 8.448], [0.059, 1.696, 11.234], [6.162, 5.963, 5.843], [6.855, 2.518, 6.206], [9.676, 9.382, 6.749], [8.59, 4.231, 7.622], [10.389, 1.69, 6.17], [5.323, 8.254, 9.325], [3.717, 4.89, 7.675], [0.492, 8.458, 6.504], [7.664, 8.48, 11.325], [9.224, 5.382, 9.922], [5.796, 2.413, 9.605], [9.431, 5.714, 14.136], [3.318, 9.286, 23.421], [1.608, 7.068, 19.297], [-0.03, 5.666, 19.747], [5.149, 9.095, 17.868], [1.569, 2.885, 22.991], [1.57, 8.134, 22.989], [6.59, 4.648, 18.062], [6.821, 6.845, 23.358], [2.109, 3.259, 18.171], [3.318, 5.47, 21.89], [5.069, 8.134, 22.99], [3.339, 10.296, 15.824], [9.074, 0.617, 14.55], [-0.165, 0.416, 19.804], [8.905, 10.358, 17.69], [-0.177, 0.221, 21.89], [0.111, 8.929, 15.834], [9.089, 4.144, 14.397], [10.317, 4.036, 23.414], [5.068, 9.601, 21.601], [0.036, 4.36, 17.756], [5.4, 1.687, 18.982], [5.274, 7.468, 19.299], [10.207, 2.593, 14.303], [2.439, 1.858, 16.407], [6.802, 5.819, 19.73], [10.32, 6.846, 23.357], [3.321, 1.596, 23.363], [1.57, 4.35, 21.599], [7.041, 9.554, 17.208], [3.286, 9.782, 17.978], [8.572, 9.605, 21.597], [1.572, 1.623, 21.409], [8.573, 6.876, 21.403], [8.569, 2.883, 22.984], [10.32, 9.288, 23.415], [8.466, 1.356, 19.136], [6.816, 4.034, 23.41], [5.066, 1.622, 21.403], [6.82, 1.595, 23.354], [8.654, 6.856, 19.277], [1.352, 1.695, 19.395], [5.069, 6.873, 21.406], [7.221, 2.974, 19.046], [5.068, 2.884, 22.984], [8.569, 4.353, 21.596], [8.575, 1.625, 21.401], [10.319, 5.47, 21.889], [1.572, 6.872, 21.406], [6.82, 0.218, 21.888], [3.966, 1.31, 17.586], [3.319, 4.037, 23.417], [1.532, 5.826, 17.576], [6.818, 5.47, 21.889], [3.319, 0.219, 21.895], [3.362, 8.235, 19.476], [7.187, 8.267, 19.101], [0.392, 3.066, 16.192], [3.024, 5.597, 19.804], [3.204, 0.513, 19.734], [1.572, 9.598, 21.597], [8.571, 8.136, 22.986], [6.839, 0.402, 19.878], [3.319, 6.845, 23.361], [10.32, 1.595, 23.361], [5.067, 4.351, 21.595], [4.877, 6.048, 17.963], [6.82, 9.286, 23.414], [4.864, 3.583, 18.475], [0.399, 1.248, 12.743], [6.671, 1.051, 17.574], [10.115, 2.785, 18.925], [7.287, 0.323, 13.631], [0.099, 6.122, 15.194], [5.265, 0.572, 13.231], [3.427, 4.721, 18.267], [8.724, 5.27, 17.913], [2.606, 8.999, 12.383], [6.704, 5.056, 16.136], [2.94, 7.033, 15.517], [1.257, 3.771, 13.56], [10.2, 8.104, 18.927], [0.055, 9.532, 17.726], [0.191, 10.119, 14.344], [1.743, 8.427, 17.604], [1.382, 0.516, 17.705], [1.254, 7.221, 16.099], [3.013, 0.217, 12.006], [3.033, 4.014, 13.736], [4.694, 9.978, 14.662], [5.542, 7.056, 14.911], [7.445, 7.622, 16.637], [3.743, 5.75, 13.405], [1.244, 1.009, 14.986]]}, "run_times": ["melt and quench of 2 cells with the learned potential PET-MAD, 64 runs (166 atoms): 2,062 to 4,913 s each on 4 vCPUs (AMD EPYC, Intel Xeon).", "r²SCAN relaxation, 128 runs (166 atoms): 105 to 1,262 s each on 16 vCPUs (AMD EPYC, Intel Xeon).", "HSE06 single point, 4 runs (166 atoms): 441 to 734 s each on 16 vCPUs (AMD EPYC)."]}